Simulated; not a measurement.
{"formula": "Zr2FePdCu2In2", "space_group": "P-4m2", "property": "magnetocrystalline anisotropy and orbital moments", "method": {"name": "r²SCAN with spin–orbit coupling, in the projected form, by second variation, summed by tetrahedra", "program": "dft", "known_error": "On 20 ferromagnetic metals in our tests, given their measured structures and orders, it had the measured easy direction for 16 and the anisotropy constant within a factor of two for 10, but another order can reverse its sign. r²SCAN has no unique form for spins that can tilt. On 60 random magnets with small cells, in the DFT code but with smearing, older PAW data and coarser k-meshes, the spin–orbit part in its multicollinear form, which we trust less, differed from the projected form's by a median of 21%, and had the other sign for 6. In the projected form, second variation came within 10% of self-consistent runs for 56 of the 58 of those that had both."}, "notes": ["In the calculated order, spins are opposed in all of the Fe–Fe pairs at 4.55 Å and in none at 6.43 Å. The real crystal's pattern can be another.", "The anisotropy is for 0 K, and includes the dipolar energy. We haven't tested the orbital moments against measurements.", "The remaining notes are on the crystal's structure and ground state.", "r²SCAN puts the magnetic metals Cr, Fe and Co too low in energy beside many of their compounds, so one that has been made can seem unstable, most of all where that element is among its competing phases.", "r²SCAN can give a metal moments that are too large, or that the real one lacks, and can choose the wrong order."], "values": {"anisotropy_constant_MJ_per_m3": 0.061, "anisotropy_energy_meV_per_magnetic_atom": 0.051, "easy_axis": "c", "direction_is_clear_of_the_k_point_error": true, "orbital_moments_μB": {"spins along c": {"Fe": 0.046}, "spins along a": {"Fe": 0.046}}}, "structure": {"cell": {"a": 4.547, "c": 6.476}, "sites": [["Zr", "2g", 0, 0.5, 0.2474], ["Fe", "1a", 0, 0, 0], ["Pd", "1c", 0.5, 0.5, 0.5], ["Cu", "1b", 0.5, 0.5, 0], ["Cu", "1d", 0, 0, 0.5], ["In", "2g", 0, 0.5, 0.7592]], "relaxed_in": "r²SCAN", "starting_structure": "a calculated one from the Open Quantum Materials Database"}, "ground_state": {"method": "r²SCAN", "program": "dft", "energy_above_hull_meV_per_atom": 54, "magnetic_order": "antiferromagnetic"}, "notes_on_the_results": {"notes": ["Spin–orbit coupling is added to the collinear state by second variation. In r²SCAN the spin moments within atomic spheres are Fe ±2.29 μB.", "The easy axis is c. Spins at right angles to it, along a, cost 0.051 meV per magnetic atom more, so K = 0.061 MJ/m³, to within about 0.005 from the k-points and how they are summed.", "In meV per magnetic atom, the energy along a less that along c is made of +0.045 from spin–orbit coupling in second variation with smearing, +0.000 from removing the smearing and +0.006 from the dipolar fields between the atoms (without a sample's shape). Half the change in each element's spin–orbit energy is Zr +0.001, Fe +0.019, Pd +0.009, Cu −0.003, In +0.017. That splits what two elements cause together equally between them, and would add up to the first part if second order were exact.", "Orbital moments are means over a site's atoms, projected on orthogonalised (Löwdin) atomic orbitals, in second variation, and positive where parallel to the atom's spin.", "The dipolar part is summed over the spin density of the run without spin–orbit coupling. It leaves out each atom's field on itself, taking an atom to be all the points that lie nearest to it.", "In its projected form, r²SCAN sees the spin density only along the direction that is being tested, so a tilt of the spins away from that direction has no exchange field.", "The finest k-mesh has 1,024 points. The directions' energies are summed on it by tetrahedra, which have no smearing but converge more slowly with the k-mesh. The density, the spin and orbital moments and the elements' shares have a Gaussian smearing of 0.1 eV. The PAW data and the cutoff, of 561 eV, are the defaults of the DFT code."]}, "run_times": {"this_property": ["r²SCAN single point (16 atoms, 128 k-points, spin-polarised): 51 s on 4 vCPUs (Intel Xeon).", "NumPy and SciPy, dipolar sum over the spin density: 9 s on 4 vCPUs (Intel Xeon).", "r²SCAN single point with force-theorem magnetic anisotropy, continued from the converged state (16 atoms, 128 k-points, 1,024-point k-mesh for the non-self-consistent bands, spin-polarised): 7.0 min on 4 vCPUs (Intel Xeon).", "Together these used 32 vCPU-minutes."]}}